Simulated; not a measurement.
{"formula": "MnCr2S4", "space_group": "Fd-3m", "property": "sound speeds, the Debye temperature, and rough estimates of the thermal conductivity", "method": {"name": "Christoffel's equation for sound, starting from the crystal as relaxed in r²SCAN+D4", "program": "dft", "run_in": "r²SCAN+D4", "by_quantity": ["Debye temperature, longitudinal speed of sound, transverse speed of sound: r²SCAN+D4, from the elastic constants"], "in_general": "The elastic constants, from strained cells in the ground state's own method, give the speeds and the Debye temperature. Cahill's model gives the conductivity of a glass, and Slack's formula a rough one for the crystal, with no scattering calculated and the anharmonicity guessed from Poisson's ratio. In our test on 51 measured crystals, with r²SCAN's elastic constants, Slack's was typically off by a factor of 2.6, either way. The ground state's own program gives the stresses. Our own scripts fit the elastic constants to them, and apply the published formulas."}, "values": {"longitudinal_sound_speed_of_a_polycrystal_in_km/s": 6.11, "shear_sound_speed_of_a_polycrystal_in_km/s": 3.13, "Debye_mean_of_the_sound_speeds_in_km/s": 3.49, "highest_sound_speed_in_any_direction_in_km/s": 6.35, "lowest_sound_speed_in_any_direction_in_km/s": 2.68, "acoustic_impedance_of_a_polycrystal_in_MRayl": 22.9, "Debye_temperature_from_the_elastic_constants_in_K": 395, "least_lattice_thermal_conductivity_at_300_K_by_Cahill's_model_in_W/(m_K)": 0.88, "lattice_thermal_conductivity_at_300_K_by_Slack's_formula_in_W/(m_K)": 3.2}, "structure": {"origin_choice": 2, "cell": {"a": 10.058}, "sites": [["Mn", "8a", 0.125, 0.125, 0.125], ["Cr", "16d", 0.5, 0.5, 0.5], ["S", "32e", 0.261, 0.261, 0.261]], "relaxed_in": "r²SCAN+D4", "starting_structure": "a measured one from the Crystallography Open Database"}, "notes_on_the_results": {"notes": ["Sound, from the elastic constants by the DFT code's r²SCAN+D4: in a polycrystal 6.11 km/s lengthwise and 3.13 in shear, from a bulk modulus of 90.9 GPa, a shear modulus of 36.7 GPa and a density of 3.75 g/cm³. Its acoustic impedance is 22.9 MRayl.", "The three waves' speeds in km/s are 5.82, 3.47 and 3.47 along a. Over all directions they range from 2.68 to 6.35.", "Debye temperature: 395 K, from a mean speed of 3.49 km/s, which is over the single crystal's directions and weights the slowest waves most.", "Cahill's model gives 0.88 W/(m K) at 300 K for the conductivity that its lattice would have as a glass, which is roughly the least that it could have.", "Slack's formula gives 3.2 W/(m K) at 300 K, for 14 atoms in the primitive cell and a Grüneisen parameter of 1.92, which is only guessed from Poisson's ratio, 0.32. No scattering of phonons was calculated.", "A scan of these strained cells with the program dftd4 found no sharp step in D4."]}, "run_times": {"this_calculation": ["r²SCAN+D4 relaxation in a fixed cell for the elastic constants, 2 runs (14 atoms, 4×4×4 k-mesh, spin-polarised, 4 steps): 22 s each on 16 vCPUs (AMD EPYC).", "r²SCAN+D4 relaxation in a fixed cell for the elastic constants (14 atoms, 4×4×4 k-mesh, spin-polarised, 2 steps): 16 s on 4 vCPUs (AMD EPYC).", "dftd4, D4 dispersion coefficients under strain (14 atoms): 2 s on 4 vCPUs (AMD EPYC).", "Together these used 13 vCPU-minutes."]}}